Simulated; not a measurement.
{"formula": "K2Y2USe6", "space_group": "C2/m", "property": "altermagnetism and spin splitting", "method": {"name": "r²SCAN+rVV10", "program": "dft", "known_error": "Its classing of a given order agreed with a second analysis for all 137 antiferromagnets in our tests, so it is as sure as the calculated order and structure."}, "notes": ["These values belong to the calculated collinear order, which may well not be the real one, and another order would have others.", "The values leave out spin–orbit coupling.", "The remaining notes are on the crystal's structure and ground state.", "A partly filled 5f shell has several states in r²SCAN, and a calculation can end in one that is up to 0.1 eV per atom above the lowest, with another gap and another ranking of the magnetic orders.", "The moments on uranium are the spins alone, without the orbital moment, which opposes the spin and is usually as large or larger. The real moments on uranium, and their order, may be quite different, or they may vanish.", "r²SCAN puts the filled 5f levels of uranium too high and the empty ones too low, so the real gap may be much wider than r²SCAN's.", "With spin–orbit coupling a gap in r²SCAN+rVV10 is usually too narrow, so it needn't be nearer the real one than the gap without.", "r²SCAN+rVV10 can choose the wrong magnetic order, or give one to a crystal that really has none."], "caution": "The crystal's structure or ground state is in some doubt; see the notes after the results.", "values": {"is_altermagnet": false, "largest_spin_moment_within_a_sphere_μB": 2.0}, "structure": {"cell": {"a": 7.182, "b": 12.469, "c": 8.032, "beta": 107.54}, "sites": [["K", "4g", 0, 0.1678, 0], ["Y", "4h", 0, 0.3332, 0.5], ["U", "2c", 0, 0, 0.5], ["Se", "4i", 0.2618, 0, 0.296], ["Se", "8j", 0.2338, 0.1658, 0.7046]], "relaxed_in": "r²SCAN+rVV10", "starting_structure": "a calculated one from the Alexandria database"}, "ground_state": {"method": "r²SCAN+rVV10", "program": "dft", "energy_above_hull_meV_per_atom": 11, "magnetic_order": "antiferromagnetic"}, "notes_on_the_results": {"notes": ["In the calculated order, spins are opposed in 2/3 of the U–U pairs at 7.19 Å and in none at 8.03 Å. The real crystal's pattern can be another.", "It isn't an altermagnet, since a translation takes one spin's atoms to the other's, which makes the two spins' bands the same at every k-point. None of the orders that were searched is one.", "The remaining notes are on the crystal's structure and ground state.", "In its magnetic order, a distortion strains the crystal by up to 0.3%, which is averaged out in the structure that is given.", "The ground state's band edges weren't searched for again with spin–orbit coupling, so its gap with that may be too wide."]}}